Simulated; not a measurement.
{"reaction": "Si(OSiMe3)4 → Si(OSiMe3)3 + OSiMe3", "what": "Loss of OSiMe3 from tetrakis(trimethylsiloxy)silane as a radical, in the gas", "ligands": {"OSiMe3": "trimethylsiloxo"}, "about": "Each species is calculated as one uncharged molecule in vacuum, in its lowest form found, whatever its form in a real solid, liquid or vapour. Molecules are chosen to fill series, and some have never been made.", "series": ["Loss of OSiMe3 from M(OSiMe3)4 as a radical, in the gas", "Loss of X from SiX4 as a radical, in the gas", "Loss of OSiMe3 from Si(OSiMe3)Z3 as a radical, in the gas"], "method": {"program": "The DFT code, in Gaussian basis sets, with all electrons and scalar relativity (X2C).", "structures": "Shapes, conformers and spins were searched with the learned potential OrbMol-v2. The lowest few of each spin were then relaxed in PBE0-D3(BJ), which also gave the harmonic vibrations. That used x2c-TZVPPall on C and H, and the energies' basis on other atoms.", "energies": "Single points on those structures, each with a search for lower electronic states, in x2c-TZVPPall (quadruple zeta from K on) with added diffuse functions, and with no counterpoise correction. Open shells are unrestricted, and so is a singlet where that lowers it. Each species has the spin that is lowest in ωB97M-V, which is the main method. ωB97M(2) is a double hybrid.", "thermal_terms": "An ideal gas at 1 bar, of rigid rotors with PBE0-D3(BJ)'s unscaled harmonic vibrations. The entropy of modes under about 100 cm⁻¹ is damped by Grimme's formula. Only one conformer counts, so entropies and free energies of floppy molecules are rough. All the methods share these terms, and the spin–orbit shift.", "charges_and_bond_orders": "Intrinsic charges and spin populations come from the DFT code's own form of intrinsic atomic orbitals, and bond orders are Wiberg–Mayer indices in similar orbitals.", "spin_orbit_coupling": "Only degenerate radicals' first-order lowering is counted, from their PBE0 orbitals, or for a free atom from the DFT code's built-in PBE atom."}, "check_against_measurements": "This reaction counts as unchecked, as the check had too few cases like it. On 36 measured main-group bond enthalpies (nearly all to H, halogens or alkyls, and none of them to Ga or In), ωB97M-V is off by a mean of 10 kJ/mol (3.1%), and passes the marks that were set beforehand.", "check_of_the_search": "Of 139 random reactions that were searched again, with 2.5 times the effort and other random starts, 0 of 263 species and 2 of 32 saddles came out over 4 kJ/mol lower. The largest fall in a barrier was 41 kJ/mol (13%). The reaction enthalpies moved by a mean of 0.1 kJ/mol (0.04%). That leaves out 1 whose repeat hadn't ended.", "products_less_reactants": {"enthalpy_at_298_K_kJ_per_mol": {"ωB97M-V": 613.8, "PBE0-D3(BJ)": 583.9, "r²SCAN-D4": 573.6, "ωB97M(2)": 609.2}, "agreement": "The 4 values agree on its sign. They span 40 kJ/mol, or 7% of ωB97M-V's.", "its_parts_kJ_per_mol": {"ωB97M-V electronic energy": 625.2, "spin–orbit shift": -0.7, "PBE0-D3(BJ) zero-point energy": -11.9, "heating to 298 K": 1.3}, "PBE0-D3(BJ)_entropy_at_298_K_J_per_mol_K": 200, "ωB97M-V_Gibbs_energy_at_1_bar_kJ_per_mol": {"298 K": 554, "500 K": 511, "700 K": 468}, "D3(BJ)_dispersion's_part_of_PBE0's_value_kJ_per_mol": 27.5}, "the_broken_bond_in_PBE0-D3(BJ)": {"ligand": "OSiMe3", "distances_Å": {"Si–O": 1.619}, "bond_order": 0.77, "relaxed_force_constant_N_per_m": 500, "ligand's_intrinsic_charge_e": -0.45, "ligand's_Bader_charge_e": -0.83, "electronic_energy_to_part_the_unrelaxed_fragments_kJ_per_mol": 605, "their_relaxation_afterwards_kJ_per_mol": {"the rest": -7, "the ligand": -3}}, "ceilings_on_the_rate": {"method": "A rough ceiling, as no path was searched: the equilibrium constant, times the rate at which the two products would rejoin if every collision of hard spheres 5 Å across did so, and at most kT/h. A barrier to rejoining, a change of spin or the need to line up makes the real rate lower, perhaps by powers of ten. It's the forward rate alone, in the high-pressure limit, so a small molecule at a reactor's pressure can be far slower, and a surface far faster. The rates aren't checked against measurements, and an error of 10 kJ/mol changes one 8-fold at 300 °C. The methods share their entropies, whose error can be tenfold too, and isn't in the spread.", "200 °C": {"log10_of_the_rate_per_s": {"ωB97M-V": -47.4, "PBE0-D3(BJ)": -44.1, "r²SCAN-D4": -42.9, "ωB97M(2)": -46.9}, "spread_across_methods_in_powers_of_ten": 4.4, "in_ωB97M-V": {"set_by": "the products' parting", "ΔH_kJ_per_mol": 613, "log10_of_the_prefactor_of_exp(−ΔH/RT)_per_s": 20.3}}, "300 °C": {"log10_of_the_rate_per_s": {"ωB97M-V": -35.5, "PBE0-D3(BJ)": -32.8, "r²SCAN-D4": -31.8, "ωB97M(2)": -35.1}, "spread_across_methods_in_powers_of_ten": 3.7, "in_ωB97M-V": {"set_by": "the products' parting", "ΔH_kJ_per_mol": 612, "log10_of_the_prefactor_of_exp(−ΔH/RT)_per_s": 20.2}}, "400 °C": {"log10_of_the_rate_per_s": {"ωB97M-V": -27.2, "PBE0-D3(BJ)": -24.8, "r²SCAN-D4": -24.0, "ωB97M(2)": -26.8}, "spread_across_methods_in_powers_of_ten": 3.1, "in_ωB97M-V": {"set_by": "the products' parting", "ΔH_kJ_per_mol": 611, "log10_of_the_prefactor_of_exp(−ΔH/RT)_per_s": 20.2}}}, "species": [{"species": "Si(OSiMe3)4", "name": "tetrakis(trimethylsiloxy)silane", "formula": "C12H36O4Si5", "spin": "singlet", "starts_relaxed": {"by the learned potential": 48, "by DFT, until clearly higher": 2}, "in_PBE0-D3(BJ)": {"bonds_to_the_centre": [{"ligand": "OSiMe3", "count": 4, "distances_Å": {"Si–O": 1.616}, "bond_order": 0.78, "relaxed_force_constant_N_per_m": 510, "ligand's_intrinsic_charge_e": -0.45}], "angles_degrees": {"O–Si–O": [108, 109, 111]}, "centre's_charge_e": {"intrinsic": 1.8, "Bader": 3.3}, "dipole_moment_D": 0.47, "highest_filled_level_eV": -7.85, "orbital_gap_eV": 7.48, "zero_point_energy_kJ_per_mol": 1221.9, "entropy_at_298_K_J_per_mol_K": 919, "strongest_harmonic_infrared_bands_[cm⁻¹,km/mol]": [[864, 910], [886, 297], [1065, 1376], [1073, 872], [1274, 280]], "atoms_Å": "Si 0.000 0.000 0.000; C -3.635 1.303 0.240; Si -2.515 1.153 -1.244; C -2.899 -0.404 -2.198; C -2.650 2.658 -2.334; O -0.948 1.094 -0.719; H -3.492 0.450 0.908; H -3.420 2.214 0.803; H -4.686 1.332 -0.055; H -2.213 -0.524 -3.039; H -2.798 -1.281 -1.555; H -3.918 -0.388 -2.591; H -2.382 3.562 -1.782; H -3.667 2.783 -2.712; H -1.978 2.578 -3.191; C 2.809 1.067 -2.109; Si 2.433 -0.707 -1.672; C 2.489 -1.797 -3.182; C 3.612 -1.321 -0.362; O 0.892 -0.805 -1.082; H 2.092 1.449 -2.839; H 3.811 1.168 -2.533; H 2.752 1.699 -1.220; H 1.782 -1.449 -3.938; H 3.486 -1.804 -3.628; H 2.228 -2.827 -2.927; H 3.399 -2.360 -0.100; H 4.648 -1.268 -0.703; H 3.519 -0.716 0.542; C -0.693 -3.838 0.253; Si -0.788 -2.502 1.550; C 0.767 -2.485 2.584; C -2.297 -2.707 2.623; O -0.951 -1.045 0.791; H -0.574 -4.826 0.703; H -1.598 -3.853 -0.359; H 0.155 -3.659 -0.412; H 0.727 -1.699 3.341; H 1.647 -2.305 1.963; H 0.906 -3.440 3.097; H -2.360 -1.901 3.358; H -2.276 -3.656 3.163; H -3.208 -2.683 2.020; C 0.796 3.581 1.369; Si 0.903 1.912 2.193; C -0.616 1.598 3.231; C 2.451 1.760 3.218; O 1.008 0.754 1.019; H 1.681 3.771 0.757; H 0.713 4.386 2.103; H -0.077 3.622 0.714; H -1.521 1.627 2.620; H -0.570 0.617 3.709; H -0.716 2.350 4.017; H 2.470 2.500 4.022; H 2.520 0.768 3.670; H 3.340 1.911 2.602"}}, {"species": "Si(OSiMe3)3", "name": "tris(trimethylsiloxo)silicon", "formula": "C9H27O3Si4", "spin": "doublet", "⟨S²⟩_in_ωB97M-V": 0.751, "starts_relaxed": {"by the learned potential": 48, "by DFT, until clearly higher": 2}, "in_PBE0-D3(BJ)": {"bonds_to_the_centre": [{"ligand": "OSiMe3", "count": 3, "distances_Å": {"Si–O": 1.629}, "bond_order": 0.82, "relaxed_force_constant_N_per_m": 466, "ligand's_intrinsic_charge_e": -0.45}], "angles_degrees": {"O–Si–O": [109]}, "centre's_charge_e": {"intrinsic": 1.35, "Bader": 2.49}, "centre's_intrinsic_spin_population": 0.77, "dipole_moment_D": 1.29, "highest_filled_level_eV": -5.6, "orbital_gap_eV": 4.05, "zero_point_energy_kJ_per_mol": 914.6, "entropy_at_298_K_J_per_mol_K": 751, "strongest_harmonic_infrared_bands_[cm⁻¹,km/mol]": [[862, 538], [871, 472], [1036, 1554], [1068, 188], [1273, 256]], "atoms_Å": "Si 0.000 0.000 0.000; C 1.051 -1.325 3.418; Si 0.791 0.458 2.942; C -0.206 1.366 4.228; C 2.434 1.298 2.660; O -0.094 0.522 1.540; H 1.624 -1.408 4.345; H 1.600 -1.851 2.633; H 0.097 -1.836 3.564; H -0.372 2.404 3.930; H -1.182 0.896 4.366; H 0.306 1.371 5.193; H 3.020 1.331 3.582; H 3.014 0.756 1.910; H 2.299 2.323 2.309; C 3.235 1.397 -1.506; Si 2.706 -0.392 -1.426; C 2.055 -0.947 -3.082; C 4.110 -1.473 -0.850; O 1.506 -0.548 -0.292; H 2.409 2.022 -1.852; H 3.548 1.760 -0.525; H 4.071 1.528 -2.197; H 1.206 -0.329 -3.383; H 2.822 -0.868 -3.855; H 1.720 -1.986 -3.044; H 4.950 -1.433 -1.546; H 4.470 -1.153 0.131; H 3.789 -2.514 -0.767; C -2.657 2.751 -0.283; Si -0.921 2.784 -0.961; C -0.889 3.407 -2.717; C 0.181 3.820 0.132; O -0.330 1.235 -1.009; H -3.308 2.129 -0.901; H -3.086 3.755 -0.246; H -2.661 2.344 0.731; H -1.503 2.777 -3.363; H 0.129 3.402 -3.113; H -1.269 4.429 -2.780; H 1.218 3.790 -0.209; H -0.142 4.864 0.136; H 0.151 3.453 1.160"}}, {"species": "OSiMe3", "name": "trimethylsiloxyl radical", "formula": "C3H9OSi", "smiles": "C[Si](C)(C)[O]", "spin": "doublet", "⟨S²⟩_in_ωB97M-V": 0.754}], "run_times": ["search over shapes, conformers and spins, with the learned potential OrbMol-v2, 3 runs (14 to 57 atoms): 21 to 417 s each on 4 vCPUs (AMD EPYC).", "PBE0-D3(BJ) relaxations and vibrations, in the DFT code (57 atoms): 1,358 s on 32 vCPUs (Intel Xeon).", "single points in four functionals, with PBE0's charges and bond orders, in the DFT code (57 atoms): 568 s on 32 vCPUs (Intel Xeon).", "PBE0-D3(BJ) relaxations and vibrations, in the DFT code (43 atoms): 4,639 s on 16 vCPUs (AMD EPYC).", "single points in four functionals, with PBE0's charges and bond orders, in the DFT code (43 atoms): 370 s on 16 vCPUs (AMD EPYC).", "PBE0-D3(BJ) relaxations and vibrations, in the DFT code (14 atoms): 65 s on 4 vCPUs (AMD EPYC).", "single points in four functionals, with PBE0's charges and bond orders, in the DFT code (14 atoms): 90 s on 4 vCPUs (AMD EPYC).", "PBE0-D3(BJ) single points of the two unrelaxed fragments, in the DFT code (43 atoms): 27 s on 16 vCPUs (AMD EPYC)."]}